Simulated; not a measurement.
{"formula": "Ti7WN8", "space_group": "Fm-3m", "property": "electron–phonon coupling and superconductivity", "method": {"name": "An attempt at harmonic phonons and their coupling to the electrons by linear response in r²SCAN, without spin–orbit coupling", "program": "dft", "known_error": "In our tests, several metals that have been made had an imaginary phonon in PBEsol, and of the 48 that didn't, three had one in r²SCAN."}, "structure": {"cell": {"a": 8.484}, "sites": [["Ti", "4a", 0, 0, 0], ["Ti", "24d", 0, 0.25, 0.25], ["W", "4b", 0.5, 0.5, 0.5], ["N", "8c", 0.25, 0.25, 0.25], ["N", "24e", 0.247, 0, 0]], "relaxed_in": "r²SCAN", "starting_structure": "an ordered model of a disordered alloy, made by putting other elements into a structure from the Materials Project or the Crystallography Open Database and relaxing it with the learned potential PET-OMat"}, "values": {"electron_phonon_coupling_lambda": null, "superconducting_temperature_K": null}, "ground_state": {"method": "r²SCAN", "program": "dft", "energy_above_hull_meV_per_atom": 53, "magnetic_order": "none"}, "notes_on_the_results": {"notes": ["No value is given. In r²SCAN it has an imaginary harmonic phonon, of 5.6i meV at Γ. The crystal may distort, or be held by its atoms' own motion, or the functional may be wrong. Over the three modes of that frequency, Ti has 54% of the atoms' mean square displacement, N 25% and W 22%. Of the mean square motion between Ti and its nearest neighbours (N), 25% is along the bonds and the rest across them. The run stops at the first phonon past about 2.5i meV, so any that it hadn't reached may be more strongly imaginary. Spin–orbit coupling is left out, which may matter with W."]}, "run_times": {"this_property": ["r²SCAN single point, 2 runs (16 atoms): 6 s (4×4×4 k-mesh) and 11 s (9×9×9 k-mesh) on 4 vCPUs (AMD EPYC).", "r²SCAN relaxation (16 atoms, 7×7×7 k-mesh, 4 steps): 4 s on 16 vCPUs (AMD EPYC).", "r²SCAN DFPT electron–phonon coupling with its ground state, Boltzmann resistivity and Eliashberg equations, stopped early after an imaginary phonon (16 atoms, 6×6×6 k-mesh, 2×2×2 q-mesh): 4.0 min on 60 vCPUs (AMD EPYC).", "Together these used 4.0 vCPU-hours."]}}